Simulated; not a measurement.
{"formula": "PbFe12O19", "space_group": "P6_3/mmc", "property": "each d shell's own U and V, and the gap and moments with them", "method": {"name": "linear response for U and V in r²SCAN, starting from the crystal as relaxed in r²SCAN+U (U = 2.5 eV on Fe)", "program": "dft", "settings": {"element": "Fe"}, "run_in": "r²SCAN+U+V", "as_run": ["The DFT code calculated U and V by linear response in r²SCAN, from small finite shifts of the levels, in the ground state's magnetic order and with no atom moved, and repeated that until they were self-consistent."], "by_quantity": ["band gap, spin moment of Fe: r²SCAN with its own U and V"], "in_general": "U, the repulsion within a d shell, and V, that with the ligands' p shells, come from their occupations' response to shifted levels, self-consistently in r²SCAN, on the ground state's structure and magnetic order. A U belongs to its functional and orbitals, here the 2+ ions'. Gaps missed measured ones by 0.4 eV on average in chlorides, bromides and chalcogenides, and 1 in oxides. MnF₂'s is over 3 eV too narrow. The DFT code calculates the states, their responses and each U and V. Our own scripts take means, gaps and orbitals' shares from its outputs, and the middle of any V that it gives only as a range.", "caveats": ["U and V are calculated, but the orbitals on which they act were chosen here partly for giving gaps nearer to some measured ones, perhaps including this crystal's."]}, "notes": ["The DFT code calculated U and V by linear response in r²SCAN, from small finite shifts of the levels, in the ground state's magnetic order and with no atom moved, and repeated that until they were self-consistent."], "caution": "Some of these results are doubtful; see the notes after them.", "structure": {"cell": {"a": 5.906, "c": 23.056}, "sites": [["Pb", "2c", "1/3", "2/3", 0.25], ["Fe", "2a", 0, 0, 0], ["Fe", "2b", 0, 0, 0.25], ["Fe", "4f", "1/3", "2/3", 0.5272], ["Fe", "4f", "1/3", "2/3", 0.6909], ["Fe", "12k", 0.1687, 0.3374, 0.1091], ["O", "4e", 0, 0, 0.152], ["O", "4f", "1/3", "2/3", 0.0552], ["O", "6h", 0.8178, 0.6356, 0.25], ["O", "12k", 0.1568, 0.3136, 0.5525], ["O", "12k", 0.4966, 0.9932, 0.1507]], "relaxed_in": "r²SCAN+U (U = 2.5 eV on Fe)", "starting_structure": "a calculated one from the Materials Project"}, "values": {"mean_U_by_linear_response_in_r²SCAN_in_eV": 5.38, "mean_V_to_the_ligands_by_linear_response_in_r²SCAN_in_eV": 1.0, "band_gap_by_r²SCAN+U+V_in_eV": 3.11, "band_gap_by_r²SCAN+U_with_its_own_U_and_no_V_in_eV": 2.78, "largest_moment_of_an_atom_by_r²SCAN+U+V_in_μB": 4.02}, "notes_on_the_results": {"notes": ["U: Fe1 5.34, Fe2 5.46, Fe3 5.59, Fe4 5.65 and Fe5 5.22 eV. V: Fe–O 1.27 eV at 1.86 Å and 0.82 eV at 2.26 Å, with 0.80 to 1.30 eV at lengths between.", "The shifted atom repeats every 5.9 Å, since the cell wasn't doubled. In our tests, doubling such a cell moved U and V by up to 0.3 eV, and the gap by up to 0.15.", "Raising the d levels of one Fe atom drives electrons out of its shell at 0.168 per eV with the potential held, and at 0.0918 once the other electrons have responded, on average over the Fe atoms. U is roughly the difference of those two rates' reciprocals.", "Occupations of the natural d orbitals, out of 1: Fe1, 5.69 electrons, majority 1.00 × 5 and minority 0.26 × 2, 0.07 × 3; Fe2, 5.75 electrons, majority 0.99 × 5 and minority 0.22 × 2, 0.16, 0.09 × 2; Fe3, 5.76 electrons, majority 0.99 × 5 and minority 0.19 × 3, 0.10 × 2. The other atoms' are left out.", "Band gap: U and V give 3.11 eV, the same U alone gives 2.78 eV, and plain r²SCAN gives 0.97 eV.", "Moments within atomic spheres, with U and V, with the same U alone and with neither, in turn: Fe1 4.02, 4.07 and 3.84; Fe2 3.81, 3.89 and 3.59; Fe3 3.82, 3.91 and 3.58; Fe4 3.98, 4.05 and 3.71; Fe5 3.95, 4.00 and 3.78 μB.", "Within 0.3 eV of the k-mesh's band edges, the valence band is 85% O p and 13% Fe d, and the conduction band 90% Fe d and 5% O p. Here d is counted on the 2+ ions' orbitals. So large a U sinks the filled d levels too far: the top came out mostly O p even in oxides whose real top is a 3d shell's, such as LiCoO₂, so this can't show whether the real top is d or p.", "The valence band's top has the majority spin, by 0.27 eV, and the conduction band's bottom has the minority spin, by 0.35 eV."], "on_the_method": {"caveats": ["The shifted atom repeats every 5.9 Å, since the cell wasn't doubled. In our tests, doubling such a cell moved U and V by up to 0.3 eV, and the gap by up to 0.15."]}}, "run_times": {"this_calculation": ["r²SCAN+U+V self-consistent Hubbard parameters by finite-difference linear response with ground states and bands (64 atoms, 4 k-points, spin-polarised): 25 min on 60 vCPUs (AMD EPYC)."]}}